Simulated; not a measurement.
{"material": "amorphous SiO₂/largely crystalline HfO₂ with an oxide layer of 50% Ca and 50% La, at 3.6×10¹⁴ cations/cm²", "family": "thinner and thicker dipole layers between amorphous silica and largely crystalline hafnia", "design": {"dopant": "Ca", "codopant": "La", "share": 50, "cations": 4}, "added_cations_1e14_per_cm2": {"Ca": 1.81, "La": 1.81}, "method": "Learned potentials made this structure. NEP89 quenched the two films, and PET-MAD relaxed them, and then, with every mass set to 25 u, melted the middle of the stack at 5000 K, held it at 3200 K for 4.5 ps, cooled it to 1400 K in 9 ps and then to 100 K, and relaxed it. r²SCAN at 500 eV (PAW, Γ point, dipole correction) then relaxed it for up to 12 steps, towards 0.12 eV/Å. Atoms tagged 0 stayed where the potentials put them, and those tagged 2 moved as one body. The undoped stacks' and crystalline oxides' values were calculated beforehand in the DFT code, with the same PAW files. A threshold shift is the vacuum step of a blank, which is the same stack with a layer of HfO₂, less this stack's. The blank's layer has as many cations as this one. What HSE06 adds to the blank is taken from a blank with eight. No cell was tested for whether bonds still join the silica to the hafnia.", "check_against_measurements": "At this dose the method failed its check. With La, Al and Y, mean shifts from the blank were 0.165 V off, where predicting no shift gives 0.166, though the three came out in the measured order. From the stack with no layer, which wasn't the check's zero, they were 0.05 V off. The measured values were interpolated or scaled from other doses, and the other elements and quantities are unchecked at this one. No measured shift was compared for Ca. Measured with La alone, in other stacks: −55 mV for each 10¹⁴/cm² (Suarez-Segovia et al., IEEE Electron Device Letters), and −0.35 V from a cap of unknown dose (Sato et al., VLSI Symposium 2008).", "limits": "There is no silicon channel, gate metal or fixed charge, and the layer was put at the interface by hand. The potentials have no explicit long-range electrostatics. PET-MAD's energies favour large dipoles more than r²SCAN's do, so it probably exaggerates differences between layers. The slab's free faces can set its gap. The melt's height is fixed by an assumed volume for each oxide, which the added thickness mostly repeats.", "note": "This is one small glass. Its step scatters from glass to glass by 0.6 to 1.2 V, depending on the layer, so only the mean of many is a prediction. A state's shares are as the DFT code divides it among the atoms, and another division would give other shares.", "zero_of_the_shifts": "The blank only adds HfO₂ to HfO₂, which should shift nothing, yet its vacuum step lies 0.21 ± 0.05 V from that of the stack with no layer, for an unknown cause. So the zero of these shifts is unsure by about that much, and those from the blank were mostly more negative than the measured ones.", "threshold_shift_of_all_cells_V": {"mean": -0.35, "standard_error": 0.078, "cells": 127, "mean_from_the_stack_with_no_layer": -0.136}, "r2SCAN": {"vacuum_step_hafnia_less_silica_eV": -1.639, "slab_gap_eV": 4.076, "highest_filled_state_shares": {"Si": 0.01, "O": 0.94, "Hf": 0.02, "Ca": 0.0, "La": 0.03}, "lowest_empty_state_shares": {"Si": 0.0, "O": 0.4, "Hf": 0.6, "Ca": 0.0, "La": 0.0}, "threshold_shift_V": 0.062, "largest_force_left_eV_per_angstrom": 0.113, "dopants": {"Ca": {"effective_coordination_number": 4.41, "oxygen_bond_angstrom": 2.304, "share_of_its_oxygens_on_Si": 0.44, "share_of_its_oxygens_on_Hf": 0.78}, "La": {"effective_coordination_number": 4.51, "oxygen_bond_angstrom": 2.374, "share_of_its_oxygens_on_Si": 0.56, "share_of_its_oxygens_on_Hf": 0.67}}, "Si_O_Si_bridges": 41, "oxygens_on_one_Si": 14, "O_O_bonds": 0}, "structure_from_the_learned_potentials": {"cell_angstrom": [10.5, 10.5, 28.0], "elements": "Si O O O O Si O Si O O O O O O O O Si O O O O Si Si O Si Si Si Si O O O O O O O O O Si O O O Si Si O O O Si O Si Si Si Si O O Si O O O O O O O Si Si O O Si Si O Si O O O O O O O Hf O O O O O O Hf Hf Hf Hf Hf Hf Hf O O Hf Hf Hf Hf Hf Hf Hf Hf Hf Hf O O O O O Hf O O O Hf O O Hf O O O O O O O O O O O O O Hf O O Hf O O O O O Hf O O O O O O O Ca O O O Ca La La", "tags": "000001100110010111111111100010001000000110111110011101001001010011111110221112121112121112222121111112212212211121221112221222122211222211122112111111111", "positions_angstrom": [[9.438, 1.567, 7.448], [3.667, 6.087, 7.608], [10.252, 8.343, 5.828], [7.912, 2.169, 7.601], [0.241, 3.894, 8.73], [2.157, 7.341, 11.098], [7.203, 6.284, 18.437], [0.986, 3.529, 7.356], [6.335, 0.138, 7.363], [5.731, 4.669, 10.969], [5.037, 0.072, 11.309], [3.45, 8.221, 9.131], [4.907, 9.695, 5.471], [1.425, 2.297, 10.605], [9.073, 8.654, 8.327], [9.364, 6.403, 12.916], [0.239, 5.683, 12.639], [4.138, 9.636, 13.672], [0.242, 4.991, 11.141], [2.682, 0.732, 12.216], [3.283, 6.165, 10.811], [4.944, 6.092, 11.019], [7.76, 0.09, 14.02], [1.504, 6.772, 12.51], [9.799, 4.765, 9.834], [6.342, 1.71, 7.718], [2.511, 9.424, 8.541], [1.383, 8.343, 6.031], [2.961, 8.664, 11.653], [2.467, 2.821, 7.478], [5.47, 8.047, 7.411], [5.261, 2.635, 6.902], [6.582, 2.337, 11.642], [9.355, 0.16, 6.668], [1.267, 4.969, 6.682], [10.402, 2.577, 6.592], [9.43, 6.233, 9.068], [3.481, 10.419, 5.883], [10.253, 1.352, 8.842], [1.852, 10.388, 9.608], [5.473, 6.72, 9.602], [2.72, 5.62, 6.361], [2.716, 2.228, 11.57], [8.377, 4.142, 10.501], [6.001, 1.667, 9.271], [5.29, 6.831, 12.404], [2.076, 7.336, 17.351], [7.583, 8.795, 6.083], [6.082, 9.27, 6.548], [5.443, 1.579, 10.754], [3.734, 10.012, 12.164], [9.784, 7.76, 9.549], [2.229, 6.995, 5.598], [10.339, 0.299, 11.161], [9.071, 9.065, 6.739], [2.196, 9.582, 5.312], [10.428, 9.125, 13.116], [1.453, 8.596, 7.637], [3.56, 4.339, 5.695], [9.09, 8.46, 10.864], [3.37, 10.364, 7.523], [0.907, 7.67, 10.061], [4.518, 7.212, 8.42], [3.714, 2.834, 6.382], [8.188, 10.448, 12.446], [0.656, 4.722, 13.88], [9.509, 9.666, 11.903], [7.065, 3.92, 11.556], [2.756, 3.352, 12.683], [0.72, 0.97, 10.038], [4.048, 2.386, 10.69], [3.457, 1.497, 5.452], [0.229, 9.683, 20.661], [3.734, 1.91, 20.869], [0.6, 0.01, 16.622], [1.099, 8.146, 18.397], [5.55, 0.607, 18.744], [7.232, 0.437, 22.25], [5.437, 3.379, 19.074], [7.228, 9.683, 20.663], [6.648, 9.194, 16.906], [4.906, 7.852, 15.472], [2.023, 3.258, 19.081], [5.48, 6.844, 22.681], [7.118, 4.296, 18.454], [3.732, 0.436, 22.248], [0.199, 9.254, 15.063], [7.192, 10.042, 18.627], [2.235, 3.731, 14.503], [1.98, 8.274, 21.145], [8.981, 3.028, 21.165], [8.979, 4.402, 22.634], [1.982, 1.587, 22.685], [8.677, 7.118, 17.277], [5.481, 8.274, 21.145], [0.15, 9.94, 18.535], [2.164, 1.525, 16.828], [5.313, 9.808, 15.28], [5.599, 7.226, 17.262], [3.698, 4.248, 18.37], [3.988, 9.93, 18.527], [7.23, 5.694, 22.26], [3.73, 5.694, 22.259], [3.87, 0.142, 16.585], [8.98, 6.843, 22.68], [5.479, 9.648, 22.612], [5.568, 8.473, 19.056], [1.978, 4.402, 22.634], [5.482, 3.026, 21.166], [3.558, 7.952, 17.752], [7.309, 3.418, 16.677], [1.994, 1.793, 14.911], [0.23, 5.693, 22.258], [0.545, 2.895, 16.982], [3.728, 4.434, 20.68], [0.231, 0.437, 22.248], [8.922, 0.55, 18.3], [9.122, 0.293, 14.88], [5.055, 5.313, 17.352], [0.229, 4.435, 20.679], [5.48, 4.402, 22.634], [7.231, 4.436, 20.679], [2.093, 0.3, 18.663], [0.231, 1.912, 20.87], [8.983, 9.646, 22.613], [1.979, 6.843, 22.679], [1.685, 7.787, 15.809], [3.731, 7.158, 20.864], [0.23, 7.157, 20.862], [8.981, 8.273, 21.146], [9.351, 8.125, 15.718], [8.969, 3.448, 18.986], [1.982, 3.026, 21.165], [8.982, 1.586, 22.687], [7.23, 7.157, 20.862], [7.232, 1.912, 20.871], [3.48, 3.085, 16.763], [6.987, 9.173, 14.232], [0.296, 4.228, 18.442], [5.483, 1.586, 22.688], [1.982, 9.649, 22.614], [7.185, 6.518, 15.969], [8.927, 8.522, 18.868], [3.726, 9.682, 20.66], [3.836, 4.886, 14.647], [6.57, 1.079, 14.626], [9.071, 1.914, 16.486], [7.191, 4.381, 13.121], [2.136, 5.718, 17.815], [9.892, 5.664, 17.464], [3.476, 7.102, 13.944], [5.81, 3.67, 15.015], [7.377, 6.923, 13.687]]}, "structure_after_r2SCAN": {"cell_angstrom": [10.5, 10.5, 28.0], "elements": "Si O O O O Si O Si O O O O O O O O Si O O O O Si Si O Si Si Si Si O O O O O O O O O Si O O O Si Si O O O Si O Si Si Si Si O O Si O O O O O O O Si Si O O Si Si O Si O O O O O O O Hf O O O O O O Hf Hf Hf Hf Hf Hf Hf O O Hf Hf Hf Hf Hf Hf Hf Hf Hf Hf O O O O O Hf O O O Hf O O Hf O O O O O O O O O O O O O Hf O O Hf O O O O O Hf O O O O O O O Ca O O O Ca La La", "tags": "000001100110010111111111100010001000000110111110011101001001010011111110221112121112121112222121111112212212211121221112221222122211222211122112111111111", "positions_angstrom": [[9.438, 1.567, 7.448], [3.667, 6.087, 7.608], [10.252, 8.343, 5.828], [7.912, 2.169, 7.601], [0.241, 3.894, 8.73], [2.143, 7.258, 11.046], [7.013, 6.008, 18.339], [0.986, 3.529, 7.356], [6.335, 0.138, 7.363], [5.692, 4.549, 10.836], [5.027, -0.015, 11.312], [3.45, 8.221, 9.131], [4.907, 9.695, 5.471], [1.379, 2.251, 10.69], [9.073, 8.654, 8.327], [9.419, 6.302, 12.935], [0.274, 5.571, 12.622], [4.044, 9.52, 13.658], [0.221, 4.911, 11.12], [2.635, 0.589, 12.171], [3.25, 6.064, 10.723], [4.908, 5.971, 10.946], [7.585, -0.096, 14.0], [1.513, 6.679, 12.465], [9.783, 4.746, 9.804], [6.342, 1.71, 7.718], [2.511, 9.424, 8.541], [1.383, 8.343, 6.031], [2.981, 8.545, 11.603], [2.467, 2.821, 7.478], [5.47, 8.047, 7.411], [5.261, 2.635, 6.902], [6.548, 2.267, 11.626], [9.355, 0.16, 6.668], [1.267, 4.969, 6.682], [10.402, 2.577, 6.592], [9.43, 6.233, 9.068], [3.481, 10.419, 5.883], [10.253, 1.352, 8.842], [1.828, 10.375, 9.608], [5.469, 6.698, 9.595], [2.72, 5.62, 6.361], [2.705, 2.105, 11.602], [8.349, 4.09, 10.408], [5.983, 1.634, 9.266], [5.251, 6.64, 12.364], [1.844, 7.052, 17.503], [7.583, 8.795, 6.083], [6.082, 9.27, 6.548], [5.411, 1.493, 10.739], [3.711, 9.899, 12.136], [9.771, 7.751, 9.547], [2.229, 6.995, 5.598], [10.268, 0.249, 11.138], [9.071, 9.065, 6.739], [2.196, 9.582, 5.312], [10.371, 9.05, 13.111], [1.453, 8.596, 7.637], [3.56, 4.339, 5.695], [9.056, 8.411, 10.864], [3.37, 10.364, 7.523], [0.891, 7.644, 10.049], [4.518, 7.212, 8.42], [3.714, 2.834, 6.382], [8.126, 10.37, 12.46], [0.747, 4.6, 13.836], [9.464, 9.616, 11.905], [7.042, 3.84, 11.439], [2.899, 3.128, 12.801], [0.686, 0.942, 10.059], [3.999, 2.265, 10.665], [3.457, 1.497, 5.452], [-0.068, 9.313, 20.616], [3.436, 1.539, 20.824], [0.334, -0.343, 16.63], [1.149, 7.913, 18.742], [5.304, 0.21, 18.648], [6.935, 0.067, 22.205], [5.118, 2.994, 19.033], [6.93, 9.313, 20.618], [6.543, 8.78, 16.849], [4.718, 7.667, 15.428], [1.724, 2.936, 19.054], [5.182, 6.474, 22.636], [6.759, 4.017, 18.433], [3.434, 0.065, 22.203], [-0.092, 8.931, 15.074], [6.945, 9.651, 18.594], [2.214, 3.519, 14.577], [1.683, 7.904, 21.1], [8.683, 2.657, 21.12], [8.681, 4.031, 22.59], [1.684, 1.217, 22.64], [8.436, 6.772, 17.133], [5.183, 7.904, 21.1], [-0.074, 9.649, 18.553], [1.867, 1.234, 16.747], [5.148, 9.597, 15.281], [5.361, 6.914, 17.188], [3.393, 3.941, 18.374], [3.681, 9.595, 18.479], [6.932, 5.323, 22.215], [3.432, 5.324, 22.214], [3.615, -0.139, 16.553], [8.682, 6.472, 22.636], [5.181, 9.278, 22.567], [5.319, 8.121, 19.001], [1.681, 4.031, 22.589], [5.184, 2.656, 21.121], [3.378, 7.631, 17.645], [7.057, 3.14, 16.689], [1.697, 1.586, 14.858], [-0.068, 5.323, 22.213], [0.196, 2.52, 17.019], [3.431, 4.064, 20.635], [-0.066, 0.067, 22.204], [8.671, 0.209, 18.384], [8.894, -0.038, 14.958], [4.851, 5.009, 17.49], [-0.068, 4.065, 20.634], [5.182, 4.032, 22.589], [6.933, 4.065, 20.634], [1.841, 0.063, 18.629], [-0.067, 1.542, 20.825], [8.686, 9.276, 22.568], [1.682, 6.473, 22.634], [1.241, 7.526, 16.06], [3.433, 6.787, 20.819], [-0.068, 6.786, 20.817], [8.683, 7.902, 21.101], [8.991, 7.734, 15.472], [8.651, 3.155, 18.95], [1.685, 2.656, 21.12], [8.684, 1.216, 22.642], [6.932, 6.786, 20.818], [6.935, 1.541, 20.826], [3.05, 2.916, 16.67], [6.76, 9.013, 14.109], [-0.019, 3.894, 18.422], [5.186, 1.216, 22.643], [1.684, 9.278, 22.569], [6.9, 6.045, 15.814], [8.774, 8.152, 18.731], [3.428, 9.312, 20.616], [3.809, 4.739, 14.704], [6.438, 0.911, 14.64], [8.726, 1.585, 16.566], [7.209, 4.349, 12.977], [1.908, 5.447, 17.921], [9.714, 5.392, 17.406], [3.475, 6.856, 13.818], [5.853, 3.657, 14.85], [7.389, 6.797, 13.622]]}, "run_times": ["melt and quench of 2 cells with the learned potential PET-MAD, 64 runs (153 atoms): 2,078 to 5,791 s each on 4 vCPUs (AMD EPYC, Intel Xeon).", "r²SCAN relaxation, 127 runs (153 atoms): 92 to 796 s each on 16 vCPUs (AMD EPYC, Intel Xeon).", "HSE06 single point, 4 runs (153 atoms): 467 to 1,190 s each on 16 vCPUs (AMD EPYC, Intel Xeon)."]}